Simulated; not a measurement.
{"formula": "CsKCuCl4", "space_group": "P2_1/m", "property": "Bader charges", "method": {"name": "r²SCAN+U+rVV10 (U = 3 eV on Cu), with Bader's analysis of the density", "program": "our DFT code", "known_error": "In our tests on over 100 crystals, our DFT code's and VASP's mean charges of an element differed by 0.01 e in the median, and by about 0.3 e at most, in perchlorates, where our DFT code's match a calculation with all the electrons."}, "notes": ["A Bader charge is not an oxidation state: in a salt it's usually smaller, and in an alloy it also counts how the atoms share the space.", "Our own script averages the atoms' charges, and gives any maximum of the density on a bond between two like atoms of a non-metal or metalloid to those atoms.", "The remaining notes are on the crystal's structure and ground state.", "In our tests on five chlorides and bromides, the gap in r²SCAN with a U was up to 1.5 eV too narrow.", "r²SCAN+U+rVV10 can choose the wrong magnetic order, or give one to a crystal that really has none."], "structure": {"cell": {"a": 6.035, "b": 7.29, "c": 9.31, "beta": 100.45}, "sites": [["Cs", "2e", 0.2438, 0.25, 0.4082], ["K", "2e", 0.6715, 0.25, 0.9615], ["Cu", "2e", 0.1264, 0.25, 0.7906], ["Cl", "2e", 0.1926, 0.25, 0.0363], ["Cl", "2e", 0.7979, 0.25, 0.6362], ["Cl", "4f", 0.2798, 0.5177, 0.7463]], "relaxed_in": "r²SCAN+U+rVV10 (U = 3 eV on Cu)", "starting_structure": "a calculated one from the Alexandria database"}, "values": {"mean_charges_e": {"Cs": 0.88, "K": 0.86, "Cu": 0.95, "Cl": -0.67}, "mean_basin_volumes_Å3": {"Cs": 37.5, "K": 20.9, "Cu": 12.4, "Cl": 32.6}}, "ground_state": {"method": "r²SCAN+U+rVV10", "program": "our DFT code", "energy_above_hull_meV_per_atom": 34, "magnetic_order": "antiferromagnetic"}, "run_times": {"this_property": ["Our DFT code, r²SCAN+U+rVV10 single point with Bader charges (28 atoms, 48 k-points, spin-polarised): 2.0 min on 16 vCPUs (Intel Xeon)."]}}